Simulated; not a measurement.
{"formula": "La4Sb2PS", "space_group": "P2/m", "property": "optical response and colour of a metal", "method": {"name": "r²SCAN+rVV10", "program": "dft", "known_error": "In our tests on 21 metals, its reflectance near 633 nm missed the measured one by 4 percentage points in the median, but by 19 to 28 in copper, TiN and AuAl₂, and in an earlier test by 38 in VN."}, "notes": ["The spectrum is that of independent particles, without local fields or spin–orbit coupling. The free electrons' damping isn't calculated, but taken as 0.1 eV. The transitions between bands are smeared by 0.1 eV, and their lifetimes, which would smooth peaks and dips, are left out.", "A reflectance is a flat surface's at normal incidence, and the colour is that of its mirror reflection in daylight. They and ε are means over polarisations. The film is free-standing and has that mean ε, and the sunlight is AM1.5G. The sphere is far smaller than the wavelength, and a value for a range is a mean over photon energy.", "r²SCAN+rVV10 misplaces the f levels of La, so the transitions from or to them are unreliable.", "The lowest plasmon is taken as the first energy at which ε₁ rises through zero with an ε₂ under 2, or under 5 if that zero is sharp. The strongest peak of energy loss can lie far higher."], "structure": {"cell": {"a": 7.634, "b": 4.413, "c": 7.663, "beta": 109.33}, "sites": [["La", "2m", 0.241, 0, 0.7304], ["La", "2n", 0.2529, 0.5, 0.2679], ["Sb", "1a", 0, 0, 0], ["Sb", "1e", 0.5, 0.5, 0], ["P", "1f", 0, 0.5, 0.5], ["S", "1g", 0.5, 0, 0.5]], "relaxed_in": "r²SCAN+rVV10", "starting_structure": "a calculated one from the Alexandria database"}, "values": {"unscreened_plasma_energy_of_free_electrons_eV": 3.11, "least_unscreened_plasma_energy_over_polarisations_eV": 3.05, "polarisation_of_plasmon_and_onset": "none, as they are those of the mean ε", "lowest_plasmon_eV": 0.88, "interband_onset_eV": null, "width_of_clear_window_above_plasmon_eV": 0.12, "reflectance_percent": {"450 nm": 34, "550 nm": 31, "633 nm": 31, "650 nm": 32}, "permittivity_at_633_nm": {"ε1": 7.7, "ε2": 7.4}, "interband_ε2": {"0.5 eV": 0.87, "0.75 eV": 0.43, "1 eV": 0.98, "1.25 eV": 3.1, "1.5 eV": 6.3, "2 eV": 7.1, "3 eV": 9.1, "5 eV": 7.5}, "colour_CIELAB": {"L*": 63, "a*": -1, "b*": -4, "C*": 4}, "sunlight_absorbed_by_an_opaque_piece_percent": 65, "daylight_through_a_10_nm_film_percent": 47, "width_of_hyperbolic_range_eV": 0.0, "absorption_of_a_small_sphere_in_water_um2_per_um3": {"400 to 700 nm": 11, "700 to 1350 nm": 4.5}, "mean_interband_ε2_from_800_to_2500_nm": 2.2}, "ground_state": {"method": "r²SCAN+rVV10", "program": "dft", "energy_above_hull_meV_per_atom": 44, "magnetic_order": "none"}, "notes_on_the_results": {"notes": ["The free electrons' plasma energy is 3.11 eV (3.1 along b, 3.1 at 3° from a and 3.1 nearly perpendicular to the ab plane). With the transitions between bands, the lowest plasmon lies at 0.88 eV, where the mean ε₁ rises through zero and ε₂, with the free electrons' part, is 2.0.", "Up to 8 eV, the mean ε₂ of the transitions between bands has local peaks of 9.4 at 3.4 eV and 8.9 at 6.2 eV. It is already over 1 at 0.3 eV, the lowest energy that is looked at, so no onset is given. But it falls under 1 higher up. Counting only energies below 5 eV, it stays there longest from 0.48 eV, and that stretch ends at 1.00 eV. It stays under 1 from the plasmon up to 1.00 eV, which is a clear window of 0.12 eV.", "At 633 nm, depending on the polarisation, the reflectance runs from 28 to 37%, a contrast of 9 points.", "Between 0.5 and 5 eV, a small sphere of it in water absorbs with its most prominent peak at 0.79 eV, where its cross-section for each volume is 36 μm² per μm³ and ε is −3.3 + 2.1i for the polarisation that absorbs most. By 5 eV that cross-section has risen further, to 48. The sphere's plasmon needs ε₁ near −3.5 and a small ε₂."]}, "run_times": {"this_property": ["r²SCAN+rVV10 single point with independent-particle optics (8 atoms, 250 k-points, 158 bands, k·p interpolation between the k-points): 51 s on 16 vCPUs (AMD EPYC)."]}}